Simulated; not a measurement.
{"formula": "CaY4Te5", "space_group": "I4/m", "property": "orbital make-up of the electronic states", "method": {"name": "r²SCAN+rVV10, with Löwdin's projections of the states", "program": "our DFT code", "known_error": "In our tests on 61 crystals, our DFT code and VASP agreed within 0.05 eV on a centre and 1 point on a share nine times in ten, but another choice of orbitals often changes a share by 10 to 60% of itself, and typically moves a centre by 0.1 eV, or by 0.3 for an early metal's d and 0.7 for a metal's p."}, "notes": ["Our DFT code projects the states on free atoms' orbitals, made orthogonal by Löwdin's method, and our own script averages over energy, so counts and shares are approximate.", "A shell's centre is the mean energy of the middle 80% of its filled states, over all its element's atoms, and its marks are the means around their 10% and 90% points. Its count includes its share of the bonds, so a formally empty shell has one too.", "Energies are from the Fermi level, and states are counted down to −17 eV. A shell may have gaps between its marks, so its centre is a mean and needn't be a level. Weight in a distant band can pull a mark far out, and the centre too.", "Densities of states are of both spins, and are converged to about 5%, except beside narrow peaks and in dips. Those at the Fermi level are averaged over about 0.1 eV, so beside a steep edge they take in its tail.", "The rest of the states lies in shells that aren't named, such as most elements' outer s, or in no orbital, as between the atoms. Most metals' empty p shells aren't projected on, so their neighbours' counts and shares take in part of that weight.", "The empty d shell of Ca is projected on for the shares, and not for the counts.", "The d shells of Ca and Y are wide enough to take in part of the neighbours' states, so their weight in the filled states and at the Fermi level can be too high.", "These states are calculated without spin–orbit coupling, which would split Te 5p."], "structure": {"cell": {"a": 9.751, "c": 6.16}, "sites": [["Ca", "2a", 0, 0, 0], ["Y", "8h", 0.1998, 0.3982, 0], ["Te", "2b", 0, 0, 0.5], ["Te", "8h", 0.0991, 0.699, 0]], "relaxed_in": "r²SCAN+rVV10", "starting_structure": "a calculated one from the Alexandria database"}, "values": {"filled_shells": {"Y 4d": {"electrons_per_atom": 2.3, "centre_eV": null, "lower_mark_eV": null, "upper_mark_eV": -0.3}, "Te 5s": {"electrons_per_atom": 1.7, "centre_eV": -12.92, "lower_mark_eV": -13.3, "upper_mark_eV": -12.7}, "Te 5p": {"electrons_per_atom": 4.7, "centre_eV": -4.58, "lower_mark_eV": -5.8, "upper_mark_eV": -3.6}}, "states_at_the_fermi_level_per_eV_per_atom": 0.5, "mean_states_per_eV_per_atom_in_ranges_from_the_fermi_level": {"−1.5 to 0 eV": 0.26, "−0.3 to 0 eV": 0.43, "0 to 0.3 eV": 0.58, "0 to 1.5 eV": 0.89}, "shares_at_the_fermi_level_percent": {"Y 4d": 77, "Te 5p": 8, "Ca 3d": 7, "Te 5s": 1, "the rest": 8}, "states_at_the_fermi_level_per_eV_per_atom_of_its_element": {"Ca 3d": 0.33, "Y 4d": 0.97, "Te 5s": 0.007, "Te 5p": 0.076}}, "ground_state": {"method": "r²SCAN+rVV10", "program": "our DFT code", "energy_above_hull_meV_per_atom": 36, "magnetic_order": "none"}, "notes_on_the_results": {"notes": ["Part of Y 4d lies far down, among the s bands, which pull its lower mark down to −9.3 eV, and can pull its centre too, which comes out at −3.37 eV, so neither is given as a value.", "Within 1.5 eV of the Fermi level the density of states, per eV and atom and averaged over about 0.1 eV, is highest (1.42) at the upper end of that range. Within 1.5 eV of the Fermi level it is lowest (0.070) at the lower end of that range."]}, "run_times": {"this_property": ["Our DFT code, r²SCAN+rVV10 single point with density of states, 2 runs (10 atoms, 7×7×7 k-mesh, 13×13×13 k-mesh for the density of states): 44 to 50 s each on 16 vCPUs (AMD EPYC).", "Of these, the runs added for the analysis of the shells (methods run: r²SCAN+rVV10) used 13 vCPU-minutes.", "Of these, the runs added for the analysis of the Fermi level (methods run: r²SCAN+rVV10) used 12 vCPU-minutes.", "A calculation may also rest on runs that weren't added for it."]}}